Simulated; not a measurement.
{"formula": "Li2US4", "space_group": "Imma", "property": "band gap", "method": {"name": "HSE06, without phonons or spin–orbit coupling, but for the values that name the coupling", "program": "dft", "known_error": "In our three tests on gaps that end in an empty f level, HSE06 without spin–orbit coupling lay 0 to 1.1 eV above the measured optical gap."}, "notes": ["The change that spin–orbit coupling makes to the gap is from HSE06 made self-consistent with it.", "Coordinates of k are in the reciprocal axes of the conventional cell."], "structure": {"cell": {"a": 7.569, "b": 8.164, "c": 9.798}, "sites": [["Li", "4c", 0.25, 0.25, 0.25], ["Li", "4e", 0, 0.25, 0.665], ["U", "4a", 0, 0, 0], ["S", "8h", 0, 0.0303, 0.2471], ["S", "8i", 0.2189, 0.25, 0.9831]], "relaxed_in": "r²SCAN", "starting_structure": "a calculated one from the Alexandria database"}, "values": {"band_gap_eV": 1.61, "gap_type": "indirect", "valence_top_at": "Γ", "conduction_bottom_at": "zone-boundary point k = (0.5, 0, 0.5)", "least_direct_gap_eV": 1.67, "least_direct_gap_at": "Γ", "band_gap_with_spin_orbit_eV": 1.33, "gap_type_with_spin_orbit": "direct, or nearly so", "least_direct_gap_with_spin_orbit_eV": 1.33}, "ground_state": {"method": "r²SCAN", "program": "dft", "energy_above_hull_meV_per_atom": 112, "band_gap_eV": 0.86, "band_gap_with_spin_orbit_eV": 0.56, "magnetic_order": "none"}, "run_times": {"this_property": ["HSE06 single point with band energies, 2 runs (14 atoms): 36 s (16 k-points, bands at 1 k-point) and 2.5 min (4×4×4 k-mesh, bands at 3 k-points) on 16 vCPUs (Intel Xeon).", "HSE06+SOC single point with band energies (14 atoms, 16 k-points, bands at 1 k-point): 3.6 min on 16 vCPUs (Intel Xeon).", "Together these used 1.8 vCPU-hours."]}}